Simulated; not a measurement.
{"formula": "Rb2S2", "space_group": "P-62m", "property": "point defect", "of": {"defect": "O on S's site", "site": ["S", "2e", 0, 0, 0.3228]}, "method": {"name": "HSE06 supercell at one k-point, with the atoms held where r²SCAN+rVV10 left them after a search in PBEsol, and corrected for its size", "program": "VASP 6.6.1, with our DFT code for the band gap and the permittivities, and pydefect 0.10.1 for the correction", "known_error": "This sort of defect wasn't checked systematically, but donors' levels deeper than 0.1 eV were 0.3 eV from measured ones on average, and anion vacancies' 0.5 eV; it binds localised holes less deeply than our study in r²SCAN, by up to 2 eV in the widest gaps."}, "notes": ["Charges from +2 to −2 were calculated, in a supercell of 48 atoms whose images lie 10.7 Å apart. There, at one mean-value k-point, away from Γ, VASP relaxed 18 defect structures with PBEsol, and then, with r²SCAN+rVV10, the best at each charge that the defect held. A relaxation stops, often at its first step in the second functional, once it is predicted to gain under 4 meV more in the first or 8 meV in the second, and that gain is counted. One that runs out of steps may have up to 50 meV left. The size correction (after Kumagai and Oba) uses a static permittivity of 4.7 to 6.4 by axis. Of two sites it is on the one that is lowest at a charge of 0, by 0.14 eV in PBEsol. Its other charges were started only there, and on another site its levels may differ.", "An electron that might trap itself beside it wasn't sought.", "The remaining notes are on the crystal's structure and ground state.", "The gap in r²SCAN+rVV10 is typically 20 to 30% too narrow, by our tests."], "caution": "Some of these results are doubtful; see the notes after them.", "values": {"stable_charges": null, "transition_levels": null}, "structure": {"cell": {"a": 8.855, "c": 5.981}, "sites": [["Rb", "3f", 0.3054, 0, 0], ["Rb", "3g", 0.6408, 0, 0.5], ["S", "2e", 0, 0, 0.3228], ["S", "4h", "1/3", "2/3", 0.1786]], "relaxed_in": "r²SCAN+rVV10", "starting_structure": "a calculated one from the Materials Project"}, "ground_state": {"method": "r²SCAN+rVV10", "program": "our DFT code", "energy_above_hull_meV_per_atom": 0, "magnetic_order": "none"}, "notes_on_the_results": {"notes": ["VASP then ran HSE06 on four of the defect's structures and on the perfect cell, with the atoms held. Those are the states that were stable in r²SCAN or might become so, and the hybrid hasn't tested any other charge. The valence-band top is the perfect cell's highest level, moved by r²SCAN's step from its k-point to the true top, and the gap of 2.7 eV is HSE06's by our DFT code.", "Its levels in HSE06 aren't settled, since the study in r²SCAN, with self-interaction taken out, traps a hole on it, and the hybrid binds it less than that study does, and by under 0.6 eV if at all, on a structure from that study.", "Counting from the valence-band top, the study from r²SCAN+rVV10's energies, in the same gap, has (+1/0) at 0.89 eV. That study's energy at a charge of +1 isn't plain r²SCAN's, whose self-interaction tends to spread a carrier. The trapped hole's energy is taken from its orbital, as calculated in the same structure without that carrier.", "These further numbers aren't settled. By HSE06's own states, at +1, 0, −1 and −2, (+1/0) lies 0.17 eV above the valence-band top.", "Another form of this crystal is 1 meV per atom lower, so this one may be unstable to a distortion that this supercell can't hold."]}, "run_times": {"this_property": ["Our DFT code, r²SCAN single point, 2 runs (12 atoms): 10 s (36 k-points) and 16 s (175 k-points) on 4 vCPUs (AMD EPYC).", "Our DFT code, r²SCAN single point with band energies (12 atoms, 36 k-points, bands at 45 k-points): 9 s on 16 vCPUs (AMD EPYC).", "Our DFT code, r²SCAN single point with band energies, 2 runs (12 atoms, 36 k-points): 13 s (bands at 13 k-points) and 15 s (bands at 11 k-points) on 4 vCPUs (AMD EPYC).", "Our DFT code, HSE06 single point (12 atoms, 36 k-points): 38 s on 16 vCPUs (AMD EPYC).", "Our DFT code, r²SCAN single point with band energies (12 atoms, 80 k-points, bands at 4 k-points): 12 s on 4 vCPUs (AMD EPYC).", "Our DFT code, r²SCAN DFPT Γ-point phonons, permittivity and Born charges with their ground state (12 atoms, 45 k-points, further k-points of its own for the field's response): 40 s on 16 vCPUs (AMD EPYC).", "pydefect, finite-size charge corrections, 47 runs: 2 to 5 s each on 4 vCPUs, summing to 2.4 min.", "Its runs, timed or not, include those on the perfect crystal, and the semilocal search for the defect's structures."]}}